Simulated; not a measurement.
{"formula": "Ca2MgTeO6", "space_group": "P2_1/c", "property": "large polarons", "method": {"name": "r²SCAN, by Fröhlich's model and Feynman's solution of it, from the band masses, the Born charges and the vibrations at Γ", "program": "dft", "known_error": "In our tests on six simple semiconductors and halides, the electrons' coupling lay within 20% of the value that follows from measurements in five (listed by Devreese, arXiv:cond-mat/0004497) and was half of it in CuCl (whose measured phonon we took from memory), and holes, edges of d or f bands and compounds of Pb, Bi or Po weren't tested."}, "notes": ["Spin–orbit coupling is left out. Where an edge is made of the levels of Te, other than s levels, it can change that carrier's mass severalfold, and the other values change with the mass.", "Masses are in electron masses, at the polar phonons' energy from each band edge, and α is the Fröhlich coupling. The model leaves out short-range forces, which can trap a carrier whatever its α.", "Here k is in the reciprocal vectors of the cell that is given.", "The remaining notes are on the crystal's structure and ground state.", "The gap in r²SCAN is typically 20 to 30% too narrow, by our tests."], "caution": "Some of these results are doubtful; see the notes after them.", "structure": {"cell": {"a": 5.431, "b": 5.558, "c": 9.436, "beta": 124.98}, "sites": [["Ca", "4e", 0.2371, 0.0487, 0.7487], ["Mg", "2a", 0, 0, 0], ["Te", "2d", 0.5, 0, 0.5], ["O", "4e", 0.171, 0.1962, 0.4562], ["O", "4e", 0.259, 0.7169, 0.4514], ["O", "4e", 0.3485, 0.0285, 0.26]], "relaxed_in": "r²SCAN", "starting_structure": "a calculated one from the Alexandria database"}, "values": {"electron_frohlich_coupling": 2.34, "electron_polaron_binding_meV": 164, "electron_polaron_mass_m_e": 0.93, "hole_frohlich_coupling": null, "hole_polaron_binding_meV": null, "hole_polaron_mass_m_e": null, "mean_longitudinal_polar_phonon_meV": 68}, "ground_state": {"method": "r²SCAN", "program": "dft", "energy_above_hull_meV_per_atom": 0, "magnetic_order": "none"}, "notes_on_the_results": {"notes": ["ε∞ is 3.45 and ε₀ is 12.7, and 1/ε∞ − 1/ε₀, as a mean over directions, is 0.211. The longitudinal polar modes that screen most lie between 32 and 94 meV.", "Electrons, at Γ: the conductivity mass is 0.58, and α uses ⟨√m⟩² = 0.59. Summed over the polar modes, α is 2.34, and with a mean phonon of 68 meV the length √(ħ/2mω) is 9.8 Å. The polaron is bound by 164 meV, and its mass is 0.93.", "Holes, at the zone-boundary point k = (0.5, 0, 0): the conductivity mass is 3.7, and α uses ⟨√m⟩² = 5.1. Summed over the polar modes, α is 6.90, and with a mean phonon of 68 meV the length √(ħ/2mω) is 3.3 Å. The polaron is bound by 539 meV, and its mass is 89. With the band's anisotropy, the coupling is taken to add to the polaron's mass as α = 7.66 would in a round band. By direction and band, the masses run from about 2.8 to 10 or more, so one mass stands for them only roughly. The polaron's binding and mass are unsure, since so strongly coupled a carrier may well trap itself and hop, which a large polaron's model doesn't describe. None of these numbers for the holes counts as a value, since in r²SCAN another valley at the zone-boundary point k = (0.5, 0.5, −0.5), or a flat stretch of the band, lies within 0.05 eV of their edge, and the model leaves that out."]}, "run_times": {"this_property": ["r²SCAN DFPT Γ-point phonons, permittivity and Born charges with their ground state (20 atoms, 36 k-points, further k-points of its own for the field's response): 40 s on 16 vCPUs (AMD EPYC).", "r²SCAN single point with band energies, 2 runs (20 atoms, 36 k-points, bands at 105 k-points): 9 s each on 16 vCPUs (AMD EPYC).", "r²SCAN single point with band energies, 3 runs (20 atoms, 36 k-points): from 9 s (bands at 6 k-points) to 16 s (bands at 35 k-points) on 4 vCPUs (AMD EPYC), summing to 40 s.", "Together these used 18 vCPU-minutes."]}}